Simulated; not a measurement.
{"formula": "Tl2Mg2Mo3O12", "space_group": "P2_13", "property": "effective masses", "method": {"name": "r²SCAN without spin–orbit coupling or phonons, as the bare bands' conductivity masses, averaged over each edge's carriers at 300 K", "program": "The DFT code and BoltzTraP2 26.3.1"}, "notes": ["The distance to the next band is the least at one k-point, among the states within 0.1 eV of the edge.", "Spin–orbit coupling on its heavy atoms can change the masses markedly.", "Coordinates of k are in the reciprocal axes of the conventional cell.", "The remaining notes are on the crystal's structure and ground state.", "In a wide-gap oxide of Ti, V, Nb, Ta, Mo or W, the gap in r²SCAN is typically 0 to 15% below the measured edge of absorption, by our tests.", "With spin–orbit coupling a gap in r²SCAN is usually too narrow, so it needn't be nearer the real one than the gap without."], "caution": "Some of these results are doubtful; see the notes after them.", "structure": {"cell": {"a": 10.764}, "sites": [["Tl", "4a", 0.0806, 0.0806, 0.0806], ["Tl", "4a", 0.3054, 0.3054, 0.3054], ["Mg", "4a", 0.588, 0.588, 0.588], ["Mg", "4a", 0.8637, 0.8637, 0.8637], ["Mo", "12b", 0.0489, 0.7225, 0.1291], ["O", "12b", -0.004, 0.067, 0.3532], ["O", "12b", 0.0215, 0.954, 0.8018], ["O", "12b", 0.0271, 0.7931, 0.2754], ["O", "12b", 0.0753, 0.2047, 0.7309]], "relaxed_in": "r²SCAN", "starting_structure": "a calculated one from the Materials Project"}, "values": {"electron_mass_mₑ": 17, "electron_density_of_states_mass_mₑ": 16, "effective_density_of_conduction_states_at_300_K_per_cm3": 1.6e+21, "conduction_bottom_at": "near k = (0.39, 0.06, 0.28)", "distance_to_the_next_conduction_band_eV": 0.0, "hole_mass_mₑ": 13, "hole_density_of_states_mass_mₑ": 14, "effective_density_of_valence_states_at_300_K_per_cm3": 1.3e+21, "valence_top_at": "near k = (0.22, 0, 0)", "distance_to_the_next_valence_band_eV": 0.0}, "ground_state": {"method": "r²SCAN", "program": "dft", "energy_above_hull_meV_per_atom": 0, "magnetic_order": "none"}, "notes_on_the_results": {"notes": ["HSE06 puts the valence top at Γ, so the holes' masses may differ from these.", "The remaining notes are on the crystal's structure and ground state.", "The ground state's band edges weren't searched for again with spin–orbit coupling, so its gap with that may be too wide."], "on_the_method": {"known_error": "We have no test on bands as narrow as its electrons' and holes', whose masses depend strongly on the functional, and whose real carriers often hop as small polarons."}}, "run_times": {"this_property": ["r²SCAN single point with band energies, 8 runs (76 atoms, 3×3×3 k-mesh): from 44 s (bands at 8 k-points) to 12 min (bands at 160 k-points) on 16 vCPUs (Intel Xeon), summing to 44 min.", "BoltzTraP2, band interpolation and Boltzmann transport (76 atoms, 40 bands, 77 irreducible k-points): 4 s on 4 vCPUs (AMD EPYC).", "Together these used 12 vCPU-hours."]}}